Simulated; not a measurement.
{"formula": "SrAlSi", "space_group": "P-6m2", "property": "phonon-limited electrical resistivity", "method": {"name": "Harmonic phonons and their coupling to the electrons by linear response in r²SCAN, without spin–orbit coupling, and then the Boltzmann equation, whose result our own script scales to the converged plasma energy", "program": "dft", "known_error": "In our tests it gave 0.35 to 1.6 times the measured resistivities of 37 compounds, and typically 0.85 times."}, "notes": ["The mesh of phonons stands for a supercell 13 Å wide. The electrons' smearing of 0.4 eV, with which the phonons were calculated, can hide a weak charge-density wave. For the sums over the Fermi surface, the phonons and their coupling were interpolated onto a much denser mesh.", "The resistivity that is given without an axis is the inverse of the conductivity's mean over directions, the mean free path is a mean too, and the plasma energy a root mean square.", "In our tests on 20 superconductors, λ in r²SCAN was typically 1.5 times the value inferred from experiment."], "caution": "Some of these results are doubtful; see the notes after them.", "values": {"resistivity_300K_microohm_cm": 51, "resistivity_by_axis_300K_microohm_cm": {"a": 40, "c": 110}, "resistivity_rise_300K_percent_per_K": 0.36, "resistivity_77K_microohm_cm": 9.2, "resistivity_of_8nm_wire_along_best_of_three_axes_300K_microohm_cm": 56, "current_weighted_mean_free_path_300K_nm": 4.1, "drude_lifetime_300K_fs": 6.1, "electronic_thermal_conductivity_by_wiedemann_franz_300K_W_per_m_K": 15, "plasma_energy_eV": 4.0, "plasma_energy_by_axis_eV": {"a": 4.3, "c": 3.2}, "root_mean_square_fermi_speed_1e6_m_per_s": 0.63, "states_of_both_spins_at_fermi_level_per_eV_per_atom": 0.39, "electron_phonon_coupling_lambda": 0.74, "transport_electron_phonon_coupling": 0.71, "phonon_energy_below_which_half_of_the_transport_coupling_lies_meV": 13, "phonon_energy_below_which_half_of_the_resistivity_at_77K_lies_meV": 12}, "structure": {"cell": {"a": 4.257, "c": 4.763}, "sites": [["Sr", "1a", 0, 0, 0], ["Al", "1d", "1/3", "2/3", 0.5], ["Si", "1f", "2/3", "1/3", 0.5]], "relaxed_in": "r²SCAN", "starting_structure": "a calculated one from the Materials Project"}, "ground_state": {"method": "r²SCAN", "program": "dft", "energy_above_hull_meV_per_atom": 0, "magnetic_order": "none"}, "notes_on_the_results": {"notes": ["In μΩ cm, the resistivity is 1207 times the transport coupling, λ_tr, over the square of the plasma energy in eV, times 0.96 for how fully 300 K excites the phonons, and times 0.98 for the rest: the current favours the states that scatter least, and the bands change within kT of the Fermi level. The rise with temperature and the value at 77 K are by Ziman's formula, which at 77 K lay 10 to 80% above the full Boltzmann equation in our tests.", "The wire is a square one along a, the best of three directions at right angles, whose walls scatter every electron diffusely. Wires in other directions may differ: in our two tests on cubic metals, they gave up to 7% more in NiAl, and about twice as much in ReO₃.", "The mean free path isn't scaled to the converged plasma energy, and its convergence with the mesh for the Fermi surface wasn't checked. With an eighth of the points on the mesh for the Fermi surface, the resistivity comes out within 1%, and the wire's differs by 2%. The full mesh's density of states is within 3% of the converged one. The phonons' own mesh wasn't refined. The phonons were calculated directly at none of the wavevectors that would double the primitive cell, so an instability there could be missed."]}, "run_times": {"this_property": ["r²SCAN single point (3 atoms, 135 k-points): 5 s on 4 vCPUs (AMD EPYC).", "r²SCAN relaxation (3 atoms, 648 k-points, 4 steps): 8 s on 4 vCPUs (AMD EPYC).", "r²SCAN relaxation (3 atoms, 3,584 k-points, 4 steps): 9 s on 16 vCPUs (AMD EPYC).", "r²SCAN DFPT electron–phonon coupling with its ground state, Boltzmann resistivity and Eliashberg equations (3 atoms, 9×9×9 k-mesh, 3×3×3 q-mesh, 24×24×24 fine k- and q-mesh): 8.4 min on 16 vCPUs (AMD EPYC).", "Together these used 2.3 vCPU-hours."]}}